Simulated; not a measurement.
{"material": "amorphous Si₃N₄ on Ge", "family": "amorphous insulators on silicon, germanium and other cubic channels", "design": {"channel": "Ge", "host": "Si", "guest": null, "share": 0.3, "nitrogen": 1}, "what": "one periodic stack of amorphous Si₃N₄ and Ge(001), with two interfaces", "formula": "Ge88N108Si73", "method": "A stack is periodic, with two abrupt interfaces on Ge(001), and has no native oxide, interlayer, hydrogen or fixed charge. The insulator has just enough extra anions to take the electrons of the faces' cut bonds. The insulator was melted and quenched between the faces by the learned potential PET-MAD, with every mass set to 25 u, under restraints that keep the channel whole, its back bonds free of anions, the anions apart and the film unpolarised. Then r²SCAN relaxed it for up to about eight steps at one k-point, with the channel's inner planes held, and lined up the two sides by the potentials at their atoms. The insulator's edges are medians over 4 cells of the glass alone, which PET-MAD quenched and r²SCAN relaxed. They are from PBE0 with 1/ε∞ of exact exchange, in one snapshot of PET-MAD's zero-point and 300 K vibrations. The channel's edges are HSE06's at r²SCAN's lattice, with the valence edge raised as spin–orbit coupling raises r²SCAN's. The code is our DFT code, but for the channel's lattice and spin–orbit shift and the glass's ε∞, which are VASP's.", "check_against_measurements": {"summary": "This method failed its check, against internal photoemission from one group on 12 channels and photoemission from seven groups on silicon. Between channels, a change in the insulator's conduction edge over the channel's valence edge was 0.68 eV off (root mean square), where 0.5 was allowed and predicting no change gives 0.70. A change of insulator was 0.69 eV off for electrons, against 0.64, and 0.87 for holes, against 0.92. Without silica, both were about twice as far off as predicting no change. Against internal photoemission, the conduction edges of insulators other than silica lay 0.5 eV too low on silicon, on average, and 0.5 eV too high on germanium. Barriers for holes were 0.7 eV too high on average, and Al₂O₃'s and HfO₂'s on silicon 0.9 to 2.3 eV too high. Nine of the alloy channels weren't compared, SiGe among them. The channel's gap, which the barrier for electrons subtracts, is unchecked, as are the density, the permittivity and the bonds.", "properties": {}}, "caveats": ["The potential feels no long-range field, and it sets where the ions near the interface end up, and so the interface's dipole. Melting eight pairs again in r²SCAN moved their mean barriers by up to 0.7 eV, and the standard errors leave that out.", "A stack has a gap if r²SCAN gives it over 0.3 eV at its one k-point. The others are averaged in, and the mean is unsound if they are the majority.", "By our own rule, a cell is partly crystallised if its cations' strongest Bragg peak is over half a perfect crystal's. Glassy ones have 0.15 to 0.4 of it, and some lie between.", "The hybrid's gaps of these glasses can miss those of real films by about 2 eV either way. Silica's is 9.9 eV against a measured 8.9 (Afanas'ev and Stesmans, 2000)."], "this_stack": {"electron_barrier_ev": null, "hole_barrier_ev": null, "r2scan_gap_at_one_k_point_ev": 0.066}, "mean_of_all_stacks": {"electron_barrier_ev": null, "hole_barrier_ev": null, "percent_with_a_gap": 10.0}, "partly_crystallised": false, "strongest_bragg_peak_of_the_cations": 0.198, "mean_atom_of_the_channel_faces": {"bonds_to_insulator_anions": 1.75, "bonds_to_insulator_cations": 0.25, "bonds_along_the_face": 0.125, "share_with_under_four_bonds": 0.125}, "largest_force_left_ev_angstrom": 0.115, "quench_ps": 13.8, "structure_from_learned_potential": {"lattice_angstrom": [[11.361, 0.0, 0.0], [0.0, 11.361, 0.0], [0.0, 0.0, 32.977]], "sites_fractional": [["Ge", 0.9607, 0.9589, 0.4334], ["Ge", 0.2841, 0.2628, 0.4314], ["Ge", 0.9906, 0.5115, 0.4214], ["Ge", 0.2828, 0.7637, 0.4233], ["Ge", 0.4872, 0.9709, 0.4371], ["Ge", 0.7806, 0.2863, 0.435], ["Ge", 0.4718, 0.4665, 0.4256], ["Ge", 0.8025, 0.7969, 0.4367], ["Ge", 0.136, 0.3767, 0.3887], ["Ge", 0.3873, 0.1189, 0.3894], ["Ge", 0.1305, 0.8849, 0.3894], ["Ge", 0.3868, 0.6221, 0.3832], ["Ge", 0.634, 0.3747, 0.3889], ["Ge", 0.9138, 0.1451, 0.3972], ["Ge", 0.6434, 0.8846, 0.3924], ["Ge", 0.8744, 0.6519, 0.3852], ["Ge", 0.0104, 0.2591, 0.344], ["Ge", 0.2537, 0.0065, 0.3453], ["Ge", 0.0105, 0.7609, 0.3434], ["Ge", 0.2519, 0.501, 0.3437], ["Ge", 0.5056, 0.2488, 0.3456], ["Ge", 0.7619, 0.0165, 0.3477], ["Ge", 0.5146, 0.7586, 0.346], ["Ge", 0.7535, 0.508, 0.3458], ["Ge", 0.125, 0.125, 0.3014], ["Ge", 0.375, 0.375, 0.3014], ["Ge", 0.125, 0.625, 0.3014], ["Ge", 0.375, 0.875, 0.3014], ["Ge", 0.625, 0.125, 0.3014], ["Ge", 0.875, 0.375, 0.3014], ["Ge", 0.625, 0.625, 0.3014], ["Ge", 0.875, 0.875, 0.3014], ["Ge", 0.0, 0.0, 0.2584], ["Ge", 0.25, 0.25, 0.2584], ["Ge", 0.0, 0.5, 0.2584], ["Ge", 0.25, 0.75, 0.2584], ["Ge", 0.5, 0.0, 0.2584], ["Ge", 0.75, 0.25, 0.2584], ["Ge", 0.5, 0.5, 0.2584], ["Ge", 0.75, 0.75, 0.2584], ["Ge", 0.125, 0.375, 0.2153], ["Ge", 0.375, 0.125, 0.2153], ["Ge", 0.125, 0.875, 0.2153], ["Ge", 0.375, 0.625, 0.2153], ["Ge", 0.625, 0.375, 0.2153], ["Ge", 0.875, 0.125, 0.2153], ["Ge", 0.625, 0.875, 0.2153], ["Ge", 0.875, 0.625, 0.2153], ["Ge", 0.0, 0.25, 0.1723], ["Ge", 0.25, 0.0, 0.1723], ["Ge", 0.0, 0.75, 0.1723], ["Ge", 0.25, 0.5, 0.1723], ["Ge", 0.5, 0.25, 0.1723], ["Ge", 0.75, 0.0, 0.1723], ["Ge", 0.5, 0.75, 0.1723], ["Ge", 0.75, 0.5, 0.1723], ["Ge", 0.125, 0.125, 0.1292], ["Ge", 0.375, 0.375, 0.1292], ["Ge", 0.125, 0.625, 0.1292], ["Ge", 0.375, 0.875, 0.1292], ["Ge", 0.625, 0.125, 0.1292], ["Ge", 0.875, 0.375, 0.1292], ["Ge", 0.625, 0.625, 0.1292], ["Ge", 0.875, 0.875, 0.1292], ["Ge", 0.0119, 0.9916, 0.0835], ["Ge", 0.255, 0.2453, 0.0844], ["Ge", 0.0056, 0.498, 0.0854], ["Ge", 0.2644, 0.7413, 0.086], ["Ge", 0.4982, 0.9989, 0.0869], ["Ge", 0.765, 0.2373, 0.0889], ["Ge", 0.4973, 0.5051, 0.0841], ["Ge", 0.7523, 0.7495, 0.0847], ["Ge", 0.1424, 0.3788, 0.0408], ["Ge", 0.3836, 0.1226, 0.0409], ["Ge", 0.1669, 0.8816, 0.0425], ["Ge", 0.3813, 0.6312, 0.0339], ["Ge", 0.6362, 0.3687, 0.0534], ["Ge", 0.8943, 0.1249, 0.0411], ["Ge", 0.6279, 0.885, 0.0439], ["Ge", 0.8889, 0.6318, 0.0421], ["Ge", 0.0181, 0.2589, 0.9954], ["Ge", 0.3028, 0.9799, 0.9876], ["Ge", 0.0514, 0.7465, 0.0035], ["Ge", 0.2224, 0.5207, 0.9883], ["Ge", 0.5222, 0.254, 0.0072], ["Ge", 0.7286, 0.0395, 0.0034], ["Ge", 0.5057, 0.78, 0.9933], ["Ge", 0.784, 0.457, 0.0112], ["N", 0.7221, 0.7834, 0.5667], ["Si", 0.7333, 0.2168, 0.8749], ["N", 0.4084, 0.0053, 0.8794], ["Si", 0.5271, 0.6537, 0.9061], ["N", 0.591, 0.458, 0.7284], ["N", 0.8928, 0.9693, 0.8195], ["Si", 0.7822, 0.2945, 0.5353], ["Si", 0.304, 0.6273, 0.7248], ["Si", 0.7387, 0.6492, 0.6754], ["Si", 0.0878, 0.3574, 0.808], ["Si", 0.515, 0.0313, 0.618], ["N", 0.6568, 0.3778, 0.6461], ["N", 0.0296, 0.9156, 0.7503], ["N", 0.221, 0.7267, 0.4729], ["Si", 0.0249, 0.0667, 0.681], ["N", 0.9588, 0.6792, 0.5877], ["N", 0.2551, 0.073, 0.7468], ["N", 0.4708, 0.7765, 0.8827], ["N", 0.7641, 0.1706, 0.6265], ["N", 0.1576, 0.9813, 0.6834], ["N", 0.6526, 0.5696, 0.8981], ["Si", 0.7368, 0.777, 0.7617], ["Si", 0.0414, 0.2659, 0.5426], ["Si", 0.3883, 0.4713, 0.6153], ["N", 0.8595, 0.3373, 0.7093], ["N", 0.7777, 0.5414, 0.5909], ["Si", 0.0441, 0.798, 0.5705], ["N", 0.4035, 0.7229, 0.7071], ["N", 0.7562, 0.2915, 0.833], ["Si", 0.6499, 0.5739, 0.7508], ["Si", 0.3097, 0.0906, 0.9051], ["Si", 0.9195, 0.0376, 0.5278], ["N", 0.3132, 0.3501, 0.5924], ["N", 0.7458, 0.9228, 0.7573], ["Si", 0.3021, 0.5082, 0.8025], ["Si", 0.7429, 0.976, 0.9162], ["N", 0.0459, 0.9221, 0.8818], ["Si", 0.7635, 0.0256, 0.7975], ["Si", 0.3338, 0.7078, 0.8733], ["Si", 0.394, 0.8389, 0.5874], ["N", 0.7534, 0.6742, 0.7251], ["Si", 0.1199, 0.5565, 0.7452], ["N", 0.2712, 0.8888, 0.7804], ["Si", 0.1675, 0.9506, 0.7398], ["N", 0.4071, 0.1568, 0.9394], ["Si", 0.1327, 0.0664, 0.5963], ["Si", 0.8116, 0.3854, 0.6615], ["N", 0.077, 0.7747, 0.8164], ["N", 0.4314, 0.0015, 0.662], ["N", 0.9356, 0.4812, 0.9182], ["N", 0.4121, 0.4473, 0.6675], ["N", 0.9416, 0.899, 0.5481], ["N", 0.955, 0.3245, 0.7849], ["N", 0.4759, 0.9503, 0.7489], ["N", 0.366, 0.1682, 0.5389], ["N", 0.2417, 0.5272, 0.5251], ["N", 0.1546, 0.4823, 0.79], ["N", 0.9021, 0.1894, 0.5549], ["Si", 0.5577, 0.4679, 0.6797], ["N", 0.2999, 0.9721, 0.5125], ["Si", 0.508, 0.7302, 0.6683], ["Si", 0.9035, 0.2051, 0.6103], ["Si", 0.269, 0.6475, 0.5579], ["N", 0.8568, 0.7456, 0.7925], ["Si", 0.3605, 0.0144, 0.7765], ["N", 0.8651, 0.4192, 0.5319], ["N", 0.5967, 0.9725, 0.9229], ["N", 0.0318, 0.5484, 0.4762], ["N", 0.656, 0.0665, 0.6956], ["N", 0.3988, 0.8446, 0.4539], ["Si", 0.798, 0.8479, 0.5289], ["N", 0.8283, 0.528, 0.6756], ["N", 0.0424, 0.1708, 0.7212], ["Si", 0.9056, 0.9722, 0.8698], ["N", 0.7594, 0.7518, 0.6389], ["Si", 0.9807, 0.6135, 0.9358], ["Si", 0.2132, 0.446, 0.5699], ["Si", 0.6509, 0.4286, 0.9215], ["N", 0.2622, 0.8732, 0.6148], ["N", 0.5012, 0.78, 0.6188], ["N", 0.7765, 0.5019, 0.773], ["N", 0.3886, 0.3642, 0.4516], ["N", 0.2356, 0.1922, 0.8763], ["Si", 0.6495, 0.4641, 0.5931], ["Si", 0.5551, 0.1185, 0.9307], ["Si", 0.8335, 0.3892, 0.8097], ["N", 0.3654, 0.5118, 0.7543], ["N", 0.6373, 0.0325, 0.8225], ["N", 0.124, 0.1376, 0.5487], ["Si", 0.9667, 0.8584, 0.7914], ["N", 0.2978, 0.6578, 0.8251], ["N", 0.6235, 0.1487, 0.9775], ["Si", 0.6736, 0.0918, 0.4978], ["N", 0.5022, 0.3862, 0.9177], ["N", 0.0334, 0.2671, 0.9364], ["Si", 0.1874, 0.2037, 0.7421], ["Si", 0.2978, 0.2356, 0.8283], ["N", 0.7571, 0.3191, 0.9145], ["N", 0.1826, 0.2463, 0.7949], ["N", 0.8852, 0.3508, 0.988], ["N", 0.2036, 0.1635, 0.467], ["N", 0.8702, 0.4169, 0.4461], ["Si", 0.8619, 0.4858, 0.7247], ["N", 0.0682, 0.3959, 0.5685], ["N", 0.3465, 0.3945, 0.839], ["N", 0.5952, 0.6082, 0.6658], ["Si", 0.8949, 0.3486, 0.9358], ["Si", 0.8816, 0.8378, 0.9439], ["Si", 0.2147, 0.7578, 0.7948], ["Si", 0.3799, 0.4378, 0.8891], ["Si", 0.9964, 0.5062, 0.8713], ["N", 0.8512, 0.6891, 0.9522], ["N", 0.5872, 0.7104, 0.952], ["Si", 0.8136, 0.687, 0.5951], ["N", 0.8008, 0.9516, 0.9647], ["N", 0.4683, 0.9664, 0.5733], ["N", 0.9735, 0.5622, 0.7464], ["Si", 0.1498, 0.2998, 0.9019], ["N", 0.0306, 0.8389, 0.956], ["N", 0.1456, 0.9076, 0.594], ["N", 0.8258, 0.8646, 0.8962], ["N", 0.5928, 0.7124, 0.7726], ["Si", 0.0854, 0.7755, 0.8669], ["N", 0.8169, 0.1301, 0.7602], ["Si", 0.2808, 0.9919, 0.6512], ["Si", 0.4319, 0.035, 0.5295], ["N", 0.2668, 0.2881, 0.7131], ["N", 0.1378, 0.7152, 0.5422], ["N", 0.0298, 0.6491, 0.8877], ["Si", 0.5042, 0.7987, 0.7405], ["N", 0.219, 0.7913, 0.8931], ["N", 0.4086, 0.8781, 0.9622], ["Si", 0.9182, 0.2335, 0.7445], ["N", 0.2771, 0.3724, 0.9263], ["Si", 0.64, 0.2533, 0.6138], ["Si", 0.9163, 0.4664, 0.5812], ["Si", 0.3139, 0.8252, 0.4992], ["Si", 0.2406, 0.1121, 0.5146], ["N", 0.7914, 0.7637, 0.4878], ["N", 0.0176, 0.118, 0.6276], ["N", 0.0859, 0.3823, 0.8625], ["N", 0.1904, 0.6905, 0.7503], ["N", 0.2655, 0.1086, 0.6164], ["Si", 0.7801, 0.0305, 0.7244], ["N", 0.3674, 0.7576, 0.5441], ["N", 0.9873, 0.054, 0.4811], ["N", 0.6543, 0.9707, 0.6217], ["Si", 0.1437, 0.621, 0.5004], ["N", 0.8733, 0.0212, 0.6825], ["Si", 0.0525, 0.1788, 0.4605], ["N", 0.7294, 0.2289, 0.4899], ["Si", 0.6519, 0.8242, 0.6107], ["N", 0.3915, 0.584, 0.8979], ["N", 0.2704, 0.5636, 0.6007], ["N", 0.0284, 0.2962, 0.4923], ["N", 0.6765, 0.3243, 0.5695], ["N", 0.5077, 0.1815, 0.61], ["Si", 0.5347, 0.9766, 0.7008], ["N", 0.8978, 0.3554, 0.6191], ["N", 0.5834, 0.8341, 0.6962], ["N", 0.6979, 0.4947, 0.967], ["Si", 0.1369, 0.8992, 0.922], ["Si", 0.3125, 0.4209, 0.7084], ["N", 0.4023, 0.1292, 0.8125], ["N", 0.0876, 0.6074, 0.9747], ["Si", 0.893, 0.6014, 0.7895], ["Si", 0.713, 0.628, 0.9441], ["N", 0.5856, 0.177, 0.8833], ["N", 0.2047, 0.5286, 0.7013], ["N", 0.5373, 0.0422, 0.4895], ["Si", 0.3596, 0.2084, 0.5905], ["N", 0.5131, 0.5039, 0.5915], ["N", 0.9087, 0.5123, 0.8308], ["Si", 0.4701, 0.9007, 0.9107], ["Si", 0.5195, 0.0848, 0.8461], ["N", 0.218, 0.0151, 0.9396], ["Si", 0.7455, 0.0459, 0.6539], ["Si", 0.9505, 0.4269, 0.4899], ["N", 0.815, 0.088, 0.8895], ["Si", 0.4069, 0.3061, 0.9477], ["N", 0.7692, 0.0024, 0.5188]]}, "structure_after_r2scan": {"lattice_angstrom": [[11.361, 0.0, 0.0], [0.0, 11.361, 0.0], [0.0, 0.0, 32.977]], "sites_fractional": [["Ge", 0.9481, 0.9539, 0.4325], ["Ge", 0.2649, 0.258, 0.4311], ["Ge", 0.9769, 0.5046, 0.421], ["Ge", 0.2679, 0.7581, 0.4231], ["Ge", 0.4688, 0.9682, 0.4381], ["Ge", 0.7662, 0.2814, 0.4346], ["Ge", 0.4625, 0.4571, 0.4256], ["Ge", 0.7886, 0.7921, 0.4355], ["Ge", 0.1238, 0.3753, 0.3885], ["Ge", 0.3736, 0.1163, 0.3897], ["Ge", 0.1225, 0.8818, 0.3895], ["Ge", 0.3779, 0.6182, 0.3845], ["Ge", 0.6256, 0.3718, 0.3881], ["Ge", 0.8923, 0.138, 0.395], ["Ge", 0.6295, 0.8835, 0.3946], ["Ge", 0.8682, 0.6484, 0.3849], ["Ge", 0.0023, 0.2529, 0.344], ["Ge", 0.2474, 0.001, 0.3445], ["Ge", 0.0056, 0.7572, 0.3432], ["Ge", 0.2476, 0.4968, 0.3435], ["Ge", 0.4982, 0.2441, 0.3457], ["Ge", 0.7508, 0.0066, 0.3471], ["Ge", 0.5087, 0.7545, 0.3462], ["Ge", 0.7491, 0.5042, 0.3453], ["Ge", 0.125, 0.125, 0.3014], ["Ge", 0.375, 0.375, 0.3014], ["Ge", 0.125, 0.625, 0.3014], ["Ge", 0.375, 0.875, 0.3014], ["Ge", 0.625, 0.125, 0.3014], ["Ge", 0.875, 0.375, 0.3014], ["Ge", 0.625, 0.625, 0.3014], ["Ge", 0.875, 0.875, 0.3014], ["Ge", 0.0, 0.0, 0.2584], ["Ge", 0.25, 0.25, 0.2584], ["Ge", 0.0, 0.5, 0.2584], ["Ge", 0.25, 0.75, 0.2584], ["Ge", 0.5, 0.0, 0.2584], ["Ge", 0.75, 0.25, 0.2584], ["Ge", 0.5, 0.5, 0.2584], ["Ge", 0.75, 0.75, 0.2584], ["Ge", 0.125, 0.375, 0.2153], ["Ge", 0.375, 0.125, 0.2153], ["Ge", 0.125, 0.875, 0.2153], ["Ge", 0.375, 0.625, 0.2153], ["Ge", 0.625, 0.375, 0.2153], ["Ge", 0.875, 0.125, 0.2153], ["Ge", 0.625, 0.875, 0.2153], ["Ge", 0.875, 0.625, 0.2153], ["Ge", 0.0, 0.25, 0.1723], ["Ge", 0.25, 0.0, 0.1723], ["Ge", 0.0, 0.75, 0.1723], ["Ge", 0.25, 0.5, 0.1723], ["Ge", 0.5, 0.25, 0.1723], ["Ge", 0.75, 0.0, 0.1723], ["Ge", 0.5, 0.75, 0.1723], ["Ge", 0.75, 0.5, 0.1723], ["Ge", 0.125, 0.125, 0.1292], ["Ge", 0.375, 0.375, 0.1292], ["Ge", 0.125, 0.625, 0.1292], ["Ge", 0.375, 0.875, 0.1292], ["Ge", 0.625, 0.125, 0.1292], ["Ge", 0.875, 0.375, 0.1292], ["Ge", 0.625, 0.625, 0.1292], ["Ge", 0.875, 0.875, 0.1292], ["Ge", 0.0055, 0.9936, 0.0837], ["Ge", 0.25, 0.2475, 0.0843], ["Ge", 0.0011, 0.501, 0.0846], ["Ge", 0.2604, 0.7417, 0.085], ["Ge", 0.4936, 0.0002, 0.0873], ["Ge", 0.761, 0.2404, 0.089], ["Ge", 0.4924, 0.5059, 0.0848], ["Ge", 0.7472, 0.7521, 0.0848], ["Ge", 0.1274, 0.372, 0.0394], ["Ge", 0.3717, 0.118, 0.0415], ["Ge", 0.1515, 0.8754, 0.042], ["Ge", 0.3717, 0.6245, 0.0319], ["Ge", 0.6256, 0.367, 0.0541], ["Ge", 0.8786, 0.1199, 0.0407], ["Ge", 0.615, 0.8811, 0.0436], ["Ge", 0.8754, 0.6287, 0.0414], ["Ge", 0.9935, 0.2576, 0.9959], ["Ge", 0.2821, 0.9753, 0.9889], ["Ge", 0.0352, 0.7386, 0.0034], ["Ge", 0.2024, 0.5068, 0.9844], ["Ge", 0.508, 0.2512, 0.0089], ["Ge", 0.7096, 0.0374, 0.0034], ["Ge", 0.4881, 0.7786, 0.993], ["Ge", 0.7644, 0.4587, 0.0106], ["N", 0.6956, 0.7806, 0.5652], ["Si", 0.7081, 0.2156, 0.8749], ["N", 0.3848, 0.0068, 0.8809], ["Si", 0.505, 0.6548, 0.9058], ["N", 0.5595, 0.4576, 0.729], ["N", 0.868, 0.9671, 0.8195], ["Si", 0.7595, 0.2935, 0.5349], ["Si", 0.2755, 0.627, 0.7249], ["Si", 0.7119, 0.647, 0.6747], ["Si", 0.0614, 0.3552, 0.8088], ["Si", 0.4899, 0.0272, 0.6178], ["N", 0.6306, 0.3745, 0.6455], ["N", 0.0041, 0.9111, 0.7502], ["N", 0.2021, 0.7221, 0.4724], ["Si", 0.9996, 0.0642, 0.6813], ["N", 0.9289, 0.6647, 0.5846], ["N", 0.2255, 0.0705, 0.7485], ["N", 0.4466, 0.7774, 0.8827], ["N", 0.7407, 0.1689, 0.6264], ["N", 0.1333, 0.9785, 0.6842], ["N", 0.6288, 0.5683, 0.8977], ["Si", 0.7086, 0.7766, 0.7617], ["Si", 0.0178, 0.2611, 0.5426], ["Si", 0.3613, 0.4655, 0.6154], ["N", 0.8336, 0.3336, 0.7089], ["N", 0.7475, 0.5369, 0.5902], ["Si", 0.0199, 0.7888, 0.5703], ["N", 0.3767, 0.7202, 0.7071], ["N", 0.7269, 0.2914, 0.8329], ["Si", 0.6224, 0.573, 0.7508], ["Si", 0.2873, 0.0922, 0.9072], ["Si", 0.9, 0.0324, 0.5283], ["N", 0.2889, 0.3448, 0.5921], ["N", 0.7179, 0.9224, 0.7575], ["Si", 0.2753, 0.5085, 0.8039], ["Si", 0.7206, 0.9736, 0.9165], ["N", 0.0224, 0.9228, 0.8826], ["Si", 0.7389, 0.0248, 0.7976], ["Si", 0.3096, 0.7085, 0.8738], ["Si", 0.3686, 0.8355, 0.5873], ["N", 0.723, 0.6737, 0.7246], ["Si", 0.0921, 0.5542, 0.7455], ["N", 0.2474, 0.8842, 0.7799], ["Si", 0.142, 0.9467, 0.7399], ["N", 0.3846, 0.1602, 0.9408], ["Si", 0.1057, 0.0592, 0.5962], ["Si", 0.7863, 0.3825, 0.6608], ["N", 0.0506, 0.7741, 0.8172], ["N", 0.4057, 0.9985, 0.6618], ["N", 0.9102, 0.4792, 0.9182], ["N", 0.3857, 0.4422, 0.6675], ["N", 0.9184, 0.8926, 0.5488], ["N", 0.9289, 0.3221, 0.7852], ["N", 0.449, 0.9499, 0.7489], ["N", 0.3403, 0.1629, 0.5391], ["N", 0.222, 0.5221, 0.5248], ["N", 0.1287, 0.4802, 0.7903], ["N", 0.8784, 0.187, 0.5548], ["Si", 0.5312, 0.4636, 0.6793], ["N", 0.2787, 0.9667, 0.5114], ["Si", 0.4811, 0.7288, 0.6683], ["Si", 0.8799, 0.205, 0.6102], ["Si", 0.2469, 0.6423, 0.558], ["N", 0.83, 0.7439, 0.7916], ["Si", 0.3343, 0.0124, 0.7771], ["N", 0.8424, 0.4184, 0.5312], ["N", 0.5741, 0.9724, 0.9237], ["N", 0.0137, 0.5423, 0.4758], ["N", 0.6298, 0.0647, 0.695], ["N", 0.3827, 0.8387, 0.4542], ["Si", 0.7761, 0.8453, 0.5284], ["N", 0.7995, 0.5248, 0.676], ["N", 0.017, 0.1685, 0.7217], ["Si", 0.8818, 0.971, 0.8699], ["N", 0.7337, 0.7473, 0.6376], ["Si", 0.959, 0.61, 0.9359], ["Si", 0.1902, 0.4407, 0.5692], ["Si", 0.6273, 0.4278, 0.9214], ["N", 0.2371, 0.8686, 0.6148], ["N", 0.4759, 0.7784, 0.6189], ["N", 0.7493, 0.4993, 0.7725], ["N", 0.3941, 0.3361, 0.4474], ["N", 0.2146, 0.1972, 0.8788], ["Si", 0.6221, 0.4582, 0.5931], ["Si", 0.5321, 0.1181, 0.9313], ["Si", 0.8064, 0.3872, 0.8095], ["N", 0.3385, 0.5104, 0.7546], ["N", 0.6123, 0.0321, 0.8232], ["N", 0.0973, 0.1291, 0.5479], ["Si", 0.9407, 0.8562, 0.7916], ["N", 0.2706, 0.6565, 0.8259], ["N", 0.6044, 0.1475, 0.9774], ["Si", 0.654, 0.0891, 0.4975], ["N", 0.4771, 0.386, 0.9184], ["N", 0.0083, 0.2653, 0.937], ["Si", 0.1603, 0.2019, 0.7434], ["Si", 0.273, 0.2357, 0.8295], ["N", 0.7323, 0.3172, 0.9147], ["N", 0.1567, 0.2443, 0.7963], ["N", 0.862, 0.3493, 0.9881], ["N", 0.1829, 0.1595, 0.467], ["N", 0.853, 0.4139, 0.4448], ["Si", 0.8358, 0.4808, 0.7245], ["N", 0.0462, 0.3911, 0.5674], ["N", 0.3193, 0.395, 0.8406], ["N", 0.5673, 0.6053, 0.6657], ["Si", 0.8694, 0.3468, 0.9361], ["Si", 0.8607, 0.8354, 0.9444], ["Si", 0.1878, 0.7563, 0.7954], ["Si", 0.3568, 0.4396, 0.8902], ["Si", 0.9689, 0.5054, 0.8713], ["N", 0.8302, 0.6865, 0.9522], ["N", 0.5685, 0.7126, 0.9508], ["Si", 0.7836, 0.6812, 0.5935], ["N", 0.7813, 0.9507, 0.9645], ["N", 0.4436, 0.9625, 0.5731], ["N", 0.9458, 0.56, 0.7461], ["Si", 0.1222, 0.3004, 0.9028], ["N", 0.01, 0.8349, 0.9568], ["N", 0.1195, 0.9005, 0.5944], ["N", 0.8041, 0.8623, 0.8964], ["N", 0.5641, 0.7098, 0.7725], ["Si", 0.0603, 0.7749, 0.8676], ["N", 0.7904, 0.1289, 0.7604], ["Si", 0.2556, 0.987, 0.651], ["Si", 0.4095, 0.0315, 0.5293], ["N", 0.2435, 0.2855, 0.7155], ["N", 0.114, 0.7074, 0.542], ["N", 0.0059, 0.6467, 0.8876], ["Si", 0.4763, 0.798, 0.7405], ["N", 0.1946, 0.7912, 0.8933], ["N", 0.3878, 0.8754, 0.9628], ["Si", 0.8924, 0.2312, 0.7445], ["N", 0.2503, 0.3807, 0.9311], ["Si", 0.6151, 0.2482, 0.6132], ["Si", 0.8914, 0.4725, 0.5805], ["Si", 0.2953, 0.8197, 0.4989], ["Si", 0.2175, 0.1052, 0.5148], ["N", 0.7809, 0.7617, 0.487], ["N", 0.992, 0.1142, 0.6275], ["N", 0.0585, 0.3811, 0.863], ["N", 0.1626, 0.6878, 0.7511], ["N", 0.239, 0.1033, 0.6159], ["Si", 0.7524, 0.0298, 0.7243], ["N", 0.3441, 0.7533, 0.5443], ["N", 0.9667, 0.0458, 0.4812], ["N", 0.6303, 0.9679, 0.6212], ["Si", 0.1248, 0.6157, 0.4998], ["N", 0.8473, 0.0197, 0.6828], ["Si", 0.0324, 0.1703, 0.4626], ["N", 0.7124, 0.226, 0.489], ["Si", 0.6263, 0.822, 0.6097], ["N", 0.3684, 0.5855, 0.8984], ["N", 0.245, 0.5582, 0.6008], ["N", 0.0032, 0.29, 0.4918], ["N", 0.6508, 0.3196, 0.5687], ["N", 0.4822, 0.1774, 0.6099], ["Si", 0.5079, 0.976, 0.7008], ["N", 0.8737, 0.3561, 0.6183], ["N", 0.5559, 0.8325, 0.6963], ["N", 0.6747, 0.4945, 0.9667], ["Si", 0.114, 0.899, 0.9227], ["Si", 0.2864, 0.418, 0.7081], ["N", 0.3755, 0.1273, 0.8136], ["N", 0.0717, 0.6005, 0.9729], ["Si", 0.8651, 0.5994, 0.7894], ["Si", 0.6918, 0.6269, 0.9433], ["N", 0.5606, 0.1767, 0.8837], ["N", 0.1784, 0.5255, 0.7021], ["N", 0.5166, 0.0381, 0.49], ["Si", 0.3343, 0.2029, 0.5907], ["N", 0.4859, 0.4998, 0.5917], ["N", 0.8805, 0.5109, 0.8308], ["Si", 0.4474, 0.9006, 0.9115], ["Si", 0.4941, 0.0853, 0.8467], ["N", 0.1965, 0.0139, 0.9411], ["Si", 0.7206, 0.0439, 0.6536], ["Si", 0.9291, 0.4232, 0.4896], ["N", 0.7896, 0.086, 0.889], ["Si", 0.387, 0.3083, 0.9507], ["N", 0.7494, 0.9991, 0.5187]]}, "definitions": "The barrier for holes is the channel's valence edge less the insulator's, and that for electrons is the insulator's conduction edge less the channel's. By our own rule, the glass's valence edge passes over one filled level for every 20 anions, which in oxides usually puts it 0.2 to 0.7 eV under the highest, and with nitrogen can put it further. Its conduction edge passes over up to as many empty levels that are spread over fewer than ten atoms.", "notes_on_the_results": {"why_null": "Most of this design's stacks have no gap, so charge can cross their interfaces and pin the line-up. The mean barriers are left null, as are those of each stack with no gap."}, "run_times": ["r²SCAN and HSE06 on the channel's crystal in our DFT code (8 atoms): 44 s on 16 vCPUs (Intel Xeon).", "melt, quench and vibrations of the glass with PET-MAD, 6 runs (133 atoms): 1,193 to 2,616 s each on 4 vCPUs (AMD EPYC, Intel Xeon).", "r²SCAN relaxation of the glass in our DFT code, 4 runs (133 atoms): 79 to 290 s each on 16 vCPUs (AMD EPYC, Intel Xeon).", "levels of the glass in our DFT code, once with HSE06 and twice with dielectric-dependent PBE0, 4 runs (133 atoms): 159 to 554 s each on 16 vCPUs (AMD EPYC).", "r²SCAN relaxation of the glass in our DFT code, with no result, 2 runs: 426 to 489 s each on 16 vCPUs (AMD EPYC, Intel Xeon).", "melt and quench of the insulator on the channel with PET-MAD, 10 runs (269 atoms): 846 to 1,929 s each on 16 vCPUs (AMD EPYC, Intel Xeon).", "r²SCAN relaxation of the stack in our DFT code, 10 runs (269 atoms): 257 to 773 s each on 16 vCPUs (AMD EPYC, Intel Xeon)."]}